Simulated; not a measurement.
{"formula": "La3MnAlSe7", "space_group": "P6_3", "property": "electric field gradients and quadrupole couplings", "method": {"name": "r²SCAN+rVV10", "program": "dft", "known_error": "In our tests on 74 crystals, none a known magnet or with a U, 83 quadrupole couplings lay typically 10% from the measured ones, but small ones can be far off, and in four salts with nearly degenerate d orbitals Fe's Mössbauer splittings were mostly 1.6 to 3 times too large."}, "notes": ["The gradients are for atoms at rest. Vzz is the tensor's principal value of largest size. A coupling is the size of eQVzz/h, for the isotope's tabulated quadrupole moment Q (Stone, IAEA, INDC(NDS)-0833, 2021). A site's number counts its element's sites in the structure's order.", "The gradients are those of the magnetic state, whose order, uneven filling of the orbitals or slight distortion can give a site a gradient or an asymmetry that the structure's symmetry forbids. Where it makes a site's atoms differ, the largest is given. An NQR line leaves out the hyperfine field of that order, which would split it.", "The remaining notes are on the crystal's structure and ground state.", "Without a U, the gap in r²SCAN+rVV10 of a compound with moments on an open d shell can be several times too narrow.", "r²SCAN+rVV10 can choose the wrong magnetic order, or give one to a crystal that really has none."], "caution": "Some of these results are doubtful; see the notes after them.", "structure": {"cell": {"a": 10.582, "c": 6.339}, "sites": [["La", "6c", 0.1456, 0.3749, 0], ["Mn", "2a", 0, 0, 0.2841], ["Al", "2b", "1/3", "2/3", 0.4156], ["Se", "2b", "1/3", "2/3", 0.7855], ["Se", "6c", 0.0942, 0.2391, 0.5428], ["Se", "6c", 0.0949, 0.5755, 0.2724]], "relaxed_in": "r²SCAN+rVV10", "starting_structure": "a guess, made by putting other elements into another crystal's structure, and relaxing or resizing it with learned potentials"}, "values": {"sites": {"La": {"Vzz_1e21_V_per_m2": 8.64, "asymmetry": 0.93, "isotope": "139La", "quadrupole_coupling_size_MHz": 43.0, "highest_NQR_line_MHz": 8.35}, "Mn": {"Vzz_1e21_V_per_m2": -0.38, "asymmetry": 0.0, "isotope": "55Mn", "quadrupole_coupling_size_MHz": 3.02, "highest_NQR_line_MHz": 0.907}, "Al": {"Vzz_1e21_V_per_m2": -0.152, "asymmetry": 0.0, "Vzz_axis": "along c (towards a neighbouring Se)", "isotope": "27Al", "quadrupole_coupling_size_MHz": 0.539, "highest_NQR_line_MHz": 0.162}, "Se1": {"Vzz_1e21_V_per_m2": 9.59, "asymmetry": 0.0}, "Se2": {"Vzz_1e21_V_per_m2": -6.19, "asymmetry": 0.23}, "Se3": {"Vzz_1e21_V_per_m2": 10.3, "asymmetry": 0.17}}}, "ground_state": {"method": "r²SCAN+rVV10", "program": "dft", "energy_above_hull_meV_per_atom": 0, "magnetic_order": "antiferromagnetic"}, "notes_on_the_results": {"notes": ["By Löwdin's projections, Al's p orbital along the axis of Vzz holds 0.58 electrons, and the two across it 0.57 each on average. These counts move charge from anions to cations, so they compare only between sites with like neighbours, and to about 0.03 electron. In our tests an imbalance of under 0.2 electron followed the gradient poorly.", "Where the asymmetry is near 1, Vzz's sign and axis say little."]}, "run_times": {"this_property": ["r²SCAN+rVV10 single point with electric field gradients (24 atoms, 96 k-points, spin-polarised): 2.2 min on 16 vCPUs (AMD EPYC).", "r²SCAN+rVV10 single point (24 atoms, 96 k-points, spin-polarised): 3.1 min on 16 vCPUs (AMD EPYC).", "Together these used 84 vCPU-minutes."]}}